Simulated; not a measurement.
{"material": "amorphous SiO₂/largely crystalline HfO₂ with an oxide layer of 50% Pa and 50% Ti, at 3.6×10¹⁴ cations/cm²", "family": "thinner and thicker dipole layers between amorphous silica and largely crystalline hafnia", "design": {"dopant": "Pa", "codopant": "Ti", "share": 50, "cations": 4}, "added_cations_1e14_per_cm2": {"Pa": 1.81, "Ti": 1.81}, "method": "Learned potentials made this structure. NEP89 quenched the two films, and PET-MAD relaxed them, and then, with every mass set to 25 u, melted the middle of the stack at 5000 K, held it at 3200 K for 4.5 ps, cooled it to 1400 K in 9 ps and then to 100 K, and relaxed it. r²SCAN at 500 eV (PAW, Γ point, dipole correction) then relaxed it for up to 12 steps, towards 0.12 eV/Å. Atoms tagged 0 stayed where the potentials put them, and those tagged 2 moved as one body. The undoped stacks' and crystalline oxides' values were calculated beforehand in the DFT code, with the same PAW files. A threshold shift is the vacuum step of a blank, which is the same stack with a layer of HfO₂, less this stack's. The blank's layer has as many cations as this one. What HSE06 adds to the blank is taken from a blank with eight. No cell was tested for whether bonds still join the silica to the hafnia.", "check_against_measurements": "At this dose the method failed its check. With La, Al and Y, mean shifts from the blank were 0.165 V off, where predicting no shift gives 0.166, though the three came out in the measured order. From the stack with no layer, which wasn't the check's zero, they were 0.05 V off. The measured values were interpolated or scaled from other doses, and the other elements and quantities are unchecked at this one. No measured shift was compared for Pa. Measured with Ti alone, in other stacks: about +0.25 V for 1 nm of its oxide (Maeng et al., Applied Physics Letters 96, 082905, 2010).", "limits": "There is no silicon channel, gate metal or fixed charge, and the layer was put at the interface by hand. The potentials have no explicit long-range electrostatics. PET-MAD's energies favour large dipoles more than r²SCAN's do, so it probably exaggerates differences between layers. The slab's free faces can set its gap. The melt's height is fixed by an assumed volume for each oxide, which the added thickness mostly repeats.", "note": "This is one small glass. Its step scatters from glass to glass by 0.6 to 1.2 V, depending on the layer, so only the mean of many is a prediction. A state's shares are as the DFT code divides it among the atoms, and another division would give other shares.", "zero_of_the_shifts": "The blank only adds HfO₂ to HfO₂, which should shift nothing, yet its vacuum step lies 0.21 ± 0.05 V from that of the stack with no layer, for an unknown cause. So the zero of these shifts is unsure by about that much, and those from the blank were mostly more negative than the measured ones. This layer's mean shift is negative from the blank and positive from the stack with no layer, so the calculation doesn't show which way it moves a threshold.", "threshold_shift_of_all_cells_V": {"mean": -0.113, "standard_error": 0.058, "cells": 128, "mean_from_the_stack_with_no_layer": 0.1}, "r2SCAN": {"vacuum_step_hafnia_less_silica_eV": -0.984, "slab_gap_eV": 3.161, "highest_filled_state_shares": {"O": 0.95, "Si": 0.0, "Hf": 0.05, "Pa": 0.01, "Ti": 0.0}, "lowest_empty_state_shares": {"O": 0.14, "Si": 0.0, "Hf": 0.02, "Pa": 0.68, "Ti": 0.15}, "threshold_shift_V": -0.39, "largest_force_left_eV_per_angstrom": 0.099, "dopants": {"Pa": {"effective_coordination_number": 4.17, "oxygen_bond_angstrom": 2.122, "share_of_its_oxygens_on_Si": 0.12, "share_of_its_oxygens_on_Hf": 0.88}, "Ti": {"effective_coordination_number": 4.75, "oxygen_bond_angstrom": 1.894, "share_of_its_oxygens_on_Si": 0.44, "share_of_its_oxygens_on_Hf": 0.56}}, "Si_O_Si_bridges": 44, "oxygens_on_one_Si": 8, "O_O_bonds": 0}, "structure_from_the_learned_potentials": {"cell_angstrom": [10.5, 10.5, 28.0], "elements": "O O O O Si O Si O O O O O Si O O Si Si Si O Si Si O O O Si O Si O O Si O O O Si O O O O O Si Si O O Si O O O O O Si Si O O O O O O Si Si O Si O O O Si Si O O Si O O Si O Hf Hf O O O O O O O O O O O O Hf O O Hf Hf O O O Hf Hf O O Hf O Hf Hf O Hf Hf Hf Hf O O Hf O Hf O O O O O O O O O O Hf O O O O Hf Hf Hf Hf O O O O Hf O Hf O O Hf O O Pa O O O Ti O O O Pa Ti O O O", "tags": "0100111100100001010001101111000100100000111011001000101111110001101011012121122222111221122212221112111211211122221211112111212221121222222121111111111111111", "positions_angstrom": [[7.958, 3.794, 7.681], [6.076, 8.584, 10.063], [5.118, 6.359, 5.381], [9.864, 5.05, 6.13], [2.96, 9.582, 9.649], [0.873, 2.802, 9.835], [3.363, 4.412, 11.017], [7.557, 9.478, 11.915], [9.252, 0.925, 7.833], [0.346, 1.408, 5.7], [4.617, 3.524, 11.601], [6.62, 9.999, 7.695], [1.799, 3.466, 8.644], [5.679, 4.941, 7.47], [5.818, 0.955, 5.522], [0.199, 7.913, 12.193], [1.825, 1.175, 6.377], [7.06, 8.082, 11.201], [1.164, 7.209, 6.588], [4.845, 2.131, 6.073], [5.746, 4.946, 5.838], [6.444, 3.528, 9.762], [6.507, 1.663, 11.793], [1.703, 10.051, 6.383], [1.051, 1.326, 10.468], [3.814, 7.604, 13.416], [7.236, 4.455, 13.837], [6.181, 3.556, 14.718], [5.318, 7.782, 7.711], [0.31, 5.913, 7.162], [3.46, 8.271, 6.036], [0.871, 3.002, 14.461], [8.858, 8.914, 8.862], [5.643, 9.071, 8.644], [3.12, 8.585, 10.929], [2.117, 8.838, 8.462], [7.311, 4.863, 5.373], [4.976, 3.59, 5.321], [1.847, 2.175, 7.665], [2.095, 8.552, 6.863], [9.336, 7.473, 9.475], [0.448, 9.515, 12.172], [7.853, 0.627, 9.951], [9.296, 1.217, 6.203], [9.663, 7.738, 13.432], [3.126, 3.977, 9.453], [4.357, 10.012, 8.962], [9.771, 6.56, 8.188], [8.072, 7.06, 10.427], [6.4, 3.652, 8.154], [5.002, 7.804, 6.111], [8.697, 2.614, 5.627], [10.489, 7.524, 10.613], [8.28, 0.032, 5.654], [10.399, 0.306, 9.985], [8.985, 1.001, 12.403], [3.61, 6.014, 11.171], [9.078, 0.014, 9.11], [7.682, 0.568, 11.551], [1.566, 7.095, 12.539], [6.719, 10.214, 6.058], [3.318, 1.574, 5.799], [5.481, 2.404, 7.583], [1.008, 1.459, 12.123], [10.442, 0.417, 12.824], [8.514, 4.124, 6.185], [2.404, 0.53, 10.11], [6.064, 8.851, 5.433], [6.183, 3.2, 11.324], [6.244, 7.314, 12.316], [1.253, 4.799, 7.895], [3.083, 7.333, 11.97], [6.26, 2.36, 20.855], [8.448, 9.653, 18.53], [7.725, 2.358, 22.248], [4.169, 9.488, 16.522], [7.716, 3.765, 18.647], [1.007, 5.86, 20.858], [1.007, 9.365, 20.855], [1.01, 2.363, 20.865], [8.983, 9.373, 20.657], [3.771, 7.614, 22.614], [7.778, 1.072, 18.584], [6.354, 9.57, 17.959], [9.471, 5.518, 16.975], [6.577, 4.106, 22.677], [3.734, 9.374, 20.659], [10.121, 8.867, 15.095], [9.152, 9.253, 16.736], [3.769, 4.112, 22.625], [5.147, 7.608, 21.149], [7.73, 5.857, 22.247], [10.475, 0.178, 14.405], [1.332, 7.613, 22.667], [8.985, 2.361, 20.666], [5.141, 0.61, 21.147], [6.16, 7.822, 17.045], [7.737, 7.582, 18.36], [4.118, 1.239, 13.664], [10.391, 0.613, 21.15], [4.996, 0.904, 19.096], [2.588, 6.619, 15.398], [4.209, 9.666, 18.5], [6.582, 7.608, 22.673], [4.158, 5.628, 18.449], [4.592, 0.679, 15.527], [7.73, 9.362, 22.244], [6.296, 2.365, 18.377], [4.65, 6.828, 15.743], [4.819, 7.628, 18.838], [2.479, 5.86, 22.244], [6.257, 9.36, 20.859], [2.478, 2.362, 22.252], [9.017, 4.112, 22.621], [2.582, 0.398, 18.384], [1.325, 0.61, 22.676], [8.985, 2.612, 16.544], [0.865, 2.691, 17.495], [1.21, 5.28, 15.96], [5.733, 1.791, 16.602], [9.016, 0.61, 22.622], [2.376, 4.504, 18.802], [5.028, 3.885, 19.122], [8.365, 5.676, 18.608], [6.574, 0.61, 22.673], [10.182, 4.304, 19.093], [3.767, 0.613, 22.621], [1.329, 4.114, 22.679], [10.394, 7.613, 21.145], [9.47, 2.368, 18.444], [0.862, 5.756, 18.033], [10.393, 4.11, 21.153], [10.367, 7.202, 18.971], [8.984, 5.863, 20.661], [9.021, 7.614, 22.614], [3.737, 5.858, 20.661], [2.478, 9.365, 22.242], [3.734, 2.365, 20.667], [5.142, 4.107, 21.152], [7.052, 4.2, 12.249], [6.258, 5.856, 20.862], [10.027, 3.952, 15.625], [6.151, 5.737, 17.399], [6.45, 8.603, 15.086], [2.718, 2.421, 18.227], [3.067, 1.831, 15.939], [6.61, 5.877, 14.423], [1.369, 8.158, 15.396], [5.648, 7.425, 14.03], [4.066, 4.212, 16.884], [2.649, 6.717, 17.479], [2.201, 3.96, 12.025], [2.732, 2.82, 13.803], [5.159, 4.843, 15.614], [3.647, 4.873, 14.434], [10.13, 0.52, 19.035], [8.78, 4.405, 14.194]]}, "structure_after_r2SCAN": {"cell_angstrom": [10.5, 10.5, 28.0], "elements": "O O O O Si O Si O O O O O Si O O Si Si Si O Si Si O O O Si O Si O O Si O O O Si O O O O O Si Si O O Si O O O O O Si Si O O O O O O Si Si O Si O O O Si Si O O Si O O Si O Hf Hf O O O O O O O O O O O O Hf O O Hf Hf O O O Hf Hf O O Hf O Hf Hf O Hf Hf Hf Hf O O Hf O Hf O O O O O O O O O O Hf O O O O Hf Hf Hf Hf O O O O Hf O Hf O O Hf O O Pa O O O Ti O O O Pa Ti O O O", "tags": "0100111100100001010001101111000100100000111011001000101111110001101011012121122222111221122212221112111211211122221211112111212221121222222121111111111111111", "positions_angstrom": [[7.958, 3.794, 7.681], [6.069, 8.574, 10.062], [5.118, 6.359, 5.381], [9.864, 5.05, 6.13], [2.969, 9.562, 9.657], [0.875, 2.78, 9.831], [3.369, 4.348, 11.017], [7.539, 9.419, 11.922], [9.252, 0.925, 7.833], [0.346, 1.408, 5.7], [4.614, 3.441, 11.584], [6.62, 9.999, 7.695], [1.799, 3.466, 8.644], [5.679, 4.941, 7.47], [5.818, 0.955, 5.522], [0.201, 7.841, 12.14], [1.825, 1.175, 6.377], [7.039, 8.029, 11.197], [1.164, 7.209, 6.588], [4.845, 2.131, 6.073], [5.746, 4.946, 5.838], [6.447, 3.494, 9.753], [6.497, 1.593, 11.787], [1.703, 10.051, 6.383], [1.056, 1.3, 10.466], [3.794, 7.497, 13.389], [7.244, 4.29, 13.815], [6.187, 3.359, 14.662], [5.318, 7.782, 7.711], [0.31, 5.913, 7.162], [3.46, 8.271, 6.036], [0.866, 2.746, 14.386], [8.858, 8.914, 8.862], [5.643, 9.071, 8.644], [3.14, 8.542, 10.916], [2.117, 8.838, 8.462], [7.311, 4.863, 5.373], [4.976, 3.59, 5.321], [1.847, 2.175, 7.665], [2.095, 8.552, 6.863], [9.315, 7.465, 9.459], [0.463, 9.441, 12.146], [7.862, 0.597, 9.963], [9.296, 1.217, 6.203], [9.641, 7.635, 13.35], [3.134, 3.948, 9.442], [4.357, 10.012, 8.962], [9.771, 6.56, 8.188], [8.055, 7.034, 10.396], [6.4, 3.652, 8.154], [5.002, 7.804, 6.111], [8.697, 2.614, 5.627], [10.486, 7.502, 10.562], [8.28, 0.032, 5.654], [10.411, 0.282, 9.973], [8.993, 0.925, 12.412], [3.624, 5.95, 11.144], [9.084, 0.007, 9.109], [7.682, 0.507, 11.561], [1.556, 7.004, 12.452], [6.719, 10.214, 6.058], [3.318, 1.574, 5.799], [5.481, 2.404, 7.583], [1.017, 1.375, 12.124], [10.446, 0.327, 12.828], [8.514, 4.124, 6.185], [2.416, 0.514, 10.111], [6.064, 8.851, 5.433], [6.179, 3.126, 11.304], [6.233, 7.211, 12.283], [1.253, 4.799, 7.895], [3.08, 7.266, 11.935], [6.2, 2.004, 20.773], [8.414, 9.314, 18.455], [7.664, 2.001, 22.166], [4.044, 9.232, 16.434], [7.664, 3.403, 18.589], [0.946, 5.504, 20.777], [0.947, 9.008, 20.773], [0.949, 2.007, 20.783], [8.922, 9.017, 20.576], [3.71, 7.258, 22.532], [7.737, 0.725, 18.449], [6.29, 9.223, 17.895], [9.429, 5.17, 16.924], [6.517, 3.75, 22.595], [3.674, 9.018, 20.577], [10.126, 8.689, 15.034], [9.054, 8.917, 16.635], [3.709, 3.756, 22.543], [5.086, 7.252, 21.067], [7.669, 5.501, 22.165], [10.475, 0.028, 14.4], [1.272, 7.257, 22.585], [8.925, 2.005, 20.584], [5.08, 0.254, 21.065], [6.174, 7.493, 16.992], [7.716, 7.234, 18.302], [4.075, 1.07, 13.573], [10.331, 0.257, 21.068], [4.958, 0.551, 19.016], [2.561, 6.372, 15.399], [4.15, 9.331, 18.402], [6.522, 7.252, 22.591], [4.1, 5.306, 18.4], [4.509, 0.392, 15.414], [7.669, 9.006, 22.162], [6.251, 2.005, 18.306], [4.636, 6.574, 15.714], [4.789, 7.29, 18.751], [2.419, 5.504, 22.162], [6.196, 9.003, 20.777], [2.417, 2.005, 22.171], [8.956, 3.756, 22.539], [2.552, 0.137, 18.327], [1.265, 0.254, 22.594], [8.928, 2.308, 16.464], [0.828, 2.402, 17.432], [1.176, 5.025, 15.885], [5.621, 1.494, 16.531], [8.956, 0.254, 22.54], [2.319, 4.182, 18.744], [4.944, 3.524, 19.023], [8.307, 5.306, 18.546], [6.514, 0.254, 22.591], [10.114, 3.972, 19.018], [3.707, 0.257, 22.539], [1.268, 3.758, 22.597], [10.334, 7.257, 21.064], [9.429, 2.025, 18.353], [0.81, 5.429, 17.977], [10.333, 3.754, 21.071], [10.332, 6.873, 18.9], [8.924, 5.507, 20.58], [8.961, 7.258, 22.533], [3.676, 5.502, 20.579], [2.418, 9.009, 22.161], [3.674, 2.009, 20.585], [5.081, 3.75, 21.07], [7.058, 4.119, 12.219], [6.198, 5.5, 20.78], [10.013, 3.64, 15.581], [6.113, 5.384, 17.333], [6.364, 8.414, 15.054], [2.716, 2.138, 18.119], [3.01, 1.566, 15.835], [6.624, 5.701, 14.414], [1.345, 7.912, 15.33], [5.608, 7.232, 13.993], [3.969, 3.963, 16.788], [2.595, 6.433, 17.456], [2.207, 3.864, 12.008], [2.732, 2.67, 13.741], [5.151, 4.606, 15.591], [3.641, 4.676, 14.364], [10.069, 0.158, 18.944], [8.785, 4.181, 14.165]]}, "run_times": ["melt and quench of 2 cells with the learned potential PET-MAD, 64 runs (157 atoms): 2,881 to 5,072 s each on 4 vCPUs (AMD EPYC, Intel Xeon).", "r²SCAN relaxation, 128 runs (157 atoms): 194 to 1,286 s each on 16 vCPUs (AMD EPYC, Intel Xeon).", "HSE06 single point, 4 runs (157 atoms): 409 to 692 s each on 16 vCPUs (AMD EPYC)."]}